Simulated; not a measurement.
{"formula": "Fe(SeO4)Cl", "space_group": "P4/nmm", "property": "effective masses", "method": {"name": "r²SCAN+U without spin–orbit coupling or phonons, as the bare bands' conductivity masses, averaged over each edge's carriers at 300 K", "program": "The DFT code and BoltzTraP2 26.3.1"}, "notes": ["A carrier's mass is the harmonic mean over directions.", "The distance to the next band is the least at one k-point, among the states within 0.1 eV of the edge.", "The masses are averaged over magnetic domains.", "The moments are held in their order, which a real crystal may have lost at 300 K. Another order, even of nearly the same energy, can halve or double a heavy mass.", "These masses can depend strongly on the U, and with the same U two codes differed by a quarter in one of our tests. Real carriers in such a crystal may hop as small polarons, which are left out.", "The remaining notes are on the crystal's structure and ground state.", "In our tests on oxides, the gap in r²SCAN with a U missed measured ones by 0.5 eV on average, and was about as often too wide as too narrow.", "r²SCAN+U can choose the wrong magnetic order, or give one to a crystal that really has none."], "caution": "Some of these results are doubtful; see the notes after them.", "structure": {"origin_choice": 2, "cell": {"a": 6.566, "c": 4.826}, "sites": [["Fe", "2c", 0.25, 0.25, 0.1727], ["Se", "2a", 0.75, 0.25, 0], ["Cl", "2c", 0.25, 0.25, 0.6893], ["O", "8i", 0.25, 0.5518, 0.2076]], "relaxed_in": "r²SCAN+U (U = 2.5 eV on Fe)", "starting_structure": "a calculated one from the Open Quantum Materials Database"}, "values": {"electron_mass_mₑ": 12, "electron_masses_by_direction_mₑ": {"in the ab plane": 9.1, "along c": 33}, "electron_density_of_states_mass_mₑ": 13, "effective_density_of_conduction_states_at_300_K_per_cm3": 1.2e+21, "distance_to_the_next_conduction_band_of_its_spin_eV": 0.0, "hole_mass_mₑ": 3.7, "hole_masses_by_direction_mₑ": {"in the ab plane": 3.4, "along c": 4.5}, "hole_density_of_states_mass_mₑ": 7.3, "effective_density_of_valence_states_at_300_K_per_cm3": 5e+20, "distance_to_the_next_valence_band_of_its_spin_eV": 0.0}, "ground_state": {"method": "r²SCAN+U", "program": "dft", "energy_above_hull_meV_per_atom": 20, "magnetic_order": "antiferromagnetic"}, "notes_on_the_results": {"notes": ["The magnetic cell is twice as large as the crystal's primitive cell. That folds the bands, so the next band can be the same one, brought from another wavevector."], "on_the_method": {"known_error": "We have no test on magnets or on bands as narrow as its electrons' and holes', whose masses depend strongly on the functional and the U, and whose real carriers often hop as small polarons."}}, "run_times": {"this_property": ["r²SCAN+U single point with band energies, 6 runs (28 atoms, 96 k-points, spin-polarised): from 14 s (bands at 27 k-points) to 2.5 min (bands at 176 k-points) on 16 vCPUs, summing to 9.1 min.", "BoltzTraP2, band interpolation and Boltzmann transport (28 atoms, 40 bands, 430 irreducible k-points): 11 s on 4 vCPUs (Intel Xeon).", "Together these used 2.4 vCPU-hours."]}}